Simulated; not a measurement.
{"formula": "BaAu2As4", "space_group": "Fddd", "property": "orbital make-up of the electronic states", "method": {"name": "r²SCAN+rVV10, with Löwdin's projections of the states", "program": "our DFT code", "known_error": "In our tests on 61 crystals, our DFT code and VASP agreed within 0.05 eV on a centre and 1 point on a share nine times in ten, but another choice of orbitals often changes a share by 10 to 60% of itself, and typically moves a centre by 0.1 eV, or by 0.3 for an early metal's d and 0.7 for a metal's p."}, "notes": ["Our DFT code projects the states on free atoms' orbitals, made orthogonal by Löwdin's method, and our own script averages over energy, so counts and shares are approximate.", "A shell's centre is the mean energy of the middle 80% of its filled states, over all its element's atoms, and its marks are the means around their 10% and 90% points. Its count includes its share of the bonds, so a formally empty shell has one too.", "Energies are from the valence-band top, and states are counted down to −12 eV, or −17 for Ba 5p, As 4s and As 4p. A shell may have gaps between its marks, so its centre is a mean and needn't be a level. Weight in a distant band can pull a mark far out, and the centre too.", "The shares of the highest filled and the lowest empty state are means over any states that are degenerate with them. Those within 0.3 eV can differ, since a flatter band nearby can outweigh that state.", "The rest of the states lies in shells that aren't named, such as most elements' outer s, or in no orbital, as between the atoms. Most metals' empty p shells aren't projected on, so their neighbours' counts and shares take in part of that weight.", "The empty d shell of Ba is projected on for the shares, and not for the counts.", "The d shell of Ba is wide enough to take in part of the neighbours' states, so its weight in the filled states can be too high.", "These states are calculated without spin–orbit coupling, which would split Au 5d and Ba 5p."], "caution": "The crystal's structure or ground state is in some doubt; see the notes after the results.", "structure": {"origin_choice": 2, "cell": {"a": 6.752, "b": 9.233, "c": 22.388}, "sites": [["Ba", "8a", 0.125, 0.125, 0.125], ["Au", "16g", 0.125, 0.125, 0.291], ["As", "32h", 0.0563, 0.0023, 0.5519]], "relaxed_in": "r²SCAN+rVV10", "starting_structure": "a calculated one, made by putting other elements into a structure from the Materials Project or the Crystallography Open Database and relaxing it with the learned potential PET-OMat"}, "values": {"filled_shells": {"Ba 5p": {"electrons_per_atom": 6.0, "centre_eV": -14.1, "lower_mark_eV": -14.3, "upper_mark_eV": -13.7}, "Au 5d": {"electrons_per_atom": 9.7, "centre_eV": -4.5, "lower_mark_eV": -5.5, "upper_mark_eV": -3.3}, "As 4s": {"electrons_per_atom": 1.7, "centre_eV": -10.82, "lower_mark_eV": -13.8, "upper_mark_eV": -4.5}, "As 4p": {"electrons_per_atom": 3.6, "centre_eV": -3.37, "lower_mark_eV": -8.0, "upper_mark_eV": -1.0}}, "shares_within_0.3_eV_of_the_valence_band_top_percent": {"As 4p": 84, "Ba 5d": 4, "Au 5d": 3, "As 4s": 1, "the rest": 8}, "shares_within_0.3_eV_of_the_conduction_band_bottom_percent": {"As 4p": 35, "Ba 5d": 29, "As 4s": 13, "Au 5d": 3, "the rest": 20}, "shares_of_the_highest_filled_state_percent": {"As 4p": 87, "Au 5d": 3, "Ba 5d": 2, "As 4s": 1, "the rest": 8}, "shares_of_the_lowest_empty_state_percent": {"As 4p": 58, "As 4s": 23, "Au 5d": 6, "Ba 5d": 6, "the rest": 7}}, "ground_state": {"method": "r²SCAN+rVV10", "program": "our DFT code", "energy_above_hull_meV_per_atom": 0, "magnetic_order": "none"}, "notes_on_the_results": {"notes": ["The highest energy at which Ba 5p holds most of the states is −13.79 eV, with no empty range between that and the next filled states.", "The remaining notes are on the crystal's structure and ground state.", "In r²SCAN+rVV10, a gap as narrow as this crystal's is often half the real one, or less."]}, "run_times": {"this_property": ["Our DFT code, r²SCAN+rVV10 single point with density of states, 2 runs (14 atoms, 6×6×6 k-mesh, 11×11×11 k-mesh for the density of states): 61 to 71 s each on 16 vCPUs (AMD EPYC).", "Of these, the runs added for the analysis of the shells (methods run: r²SCAN+rVV10) used 16 vCPU-minutes.", "Of these, the runs added for the analysis of the band edges (methods run: r²SCAN+rVV10) used 19 vCPU-minutes.", "A calculation may also rest on runs that weren't added for it."]}}